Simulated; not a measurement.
{"series": "A free film of a compound in the phase polar orthorhombic (Pca2₁) with (010) faces, 2 layers of cations thick, at its crystal's own lattice, with 2 × (H2O taken up) on each face of the cell", "what_changes": "the compound", "about": "These values are gathered from the members' own records, and the series may have further members that aren't given here. A pair of members is compared in the methods that have both. The methods disagree on it if two put it in opposite orders, each by more than any stated margin, and it's otherwise too close to tell if one is within that margin. Signs are counted likewise. A percentage is null where the mean size is within the margin. Agreement between methods doesn't show that they're right.", "quantities": [{"quantity": "the mean surface energy of its two faces, against free H2O at 0 K, in J/m²", "methods_and_checks": ["Single points, in VASP unless another code is named, on r²SCAN+rVV10 structures that the learned potential PET-MAD searched, at 0 K with static nuclei. One-shot HSE06 is HSE06's energy and levels on r²SCAN+rVV10's orbitals, without self-consistency. r²SCAN+rVV10's adsorption energies of water, with no vibrations, against 10 heats measured on oxides' powders: 39% off on average (our mark is 25%), and 10 are too large in size; the changes between them are 59% off (mark 50%), and 26 of 33 go the right way. This missed our marks. r²SCAN+rVV10's adsorption energies of water and ammonia, with no vibrations, against 6 from thermal desorption off single faces of TiO2 and MgO: 24% off on average (our mark is 25%), and 5 are too large in size; the changes between them are 40% off (mark 50%), and 6 of 6 go the right way. This met our marks. r²SCAN+rVV10's surface energies with water, against 7 measured on powders: 62% off on average (our mark is 25%), and 0 are too large in size; the changes between them are 92% off (mark 50%), and 13 of 17 go the right way. This missed our marks. A search with twice the effort, from another seed, found a lower form, by over 0.02 J/m², in 3 of 34 films with an ending or moved ions that keep their phase. The largest gain was 0.09 J/m², or 8% of their mean surface energy. The records give the forms so found, but a film with no such start may have missed as much."], "members": [{"member": "HfO2", "note": "A film that we count as having left this phase is 0.05 J/m² lower in r²SCAN+rVV10. It lies on another cut of the crystal than the one that breaks the fewest bonds, on which it ended higher or left its phase. Like films may lie on either cut, and a difference between them can be mainly due to that. Though it passes our marks, it may lie between the polar and antipolar phases, so its energy and stress aren't counted as its faces' own. The bare film that its change counts from lies on another cut of the crystal, so that change includes rearranging the film from one cut to the other. The bare film that its change counts from is only metastable, 0.49 J/m² over one that has left the phase, in r²SCAN+rVV10. It's so thin that its middle lacks one of the crystal's sorts of anion, so our marks don't show whether it keeps the crystal's polarisation, and no shift is given."}, {"member": "ZrO2", "note": "A film that we count as having left this phase is 0.11 J/m² lower in r²SCAN+rVV10. Any faces with which it leaves its phase are passed over, so its faces needn't be those that it has at other thicknesses. The bare film that its change counts from is only metastable, 0.40 J/m² over one that has left the phase, in r²SCAN+rVV10. It's so thin that its middle lacks one of the crystal's sorts of anion, so our marks don't show whether it keeps the crystal's polarisation, and no shift is given.", "r²SCAN+rVV10": -0.094, "r²SCAN": -0.126, "PBEsol": -0.139, "LDA": -0.415, "one-shot HSE06": -0.02, "HSE06": -0.024}, {"member": "Hf0.5Zr0.5O2", "note": "A film that we count as having left this phase is 0.11 J/m² lower in r²SCAN+rVV10. Any faces with which it leaves its phase are passed over, so its faces needn't be those that it has at other thicknesses. The bare film that its change counts from is only metastable, 0.45 J/m² over one that has left the phase, in r²SCAN+rVV10. It's so thin that its middle lacks one of the crystal's sorts of anion, so our marks don't show whether it keeps the crystal's polarisation, and no shift is given.", "r²SCAN+rVV10": -0.094, "r²SCAN": -0.129, "PBEsol": -0.145, "LDA": -0.43, "one-shot HSE06": -0.021, "HSE06": -0.026}], "agreement": {"margin": 0.02, "all methods": {"on_each_member's_sign": {"agree": 1, "disagree": 0, "too_close_to_tell": 1}, "on_each_pair's_order": {"agree": 0, "disagree": 0, "too_close_to_tell": 1}}, "r²SCAN against r²SCAN+rVV10": {"on_each_member's_sign": {"agree": 2, "disagree": 0}, "on_each_pair's_order": {"agree": 0, "disagree": 0, "too_close_to_tell": 1}, "mean_difference": -0.0335, "mean_absolute_difference_as_percent_of_the_mean_size": 35.6, "mean_absolute_difference_in_changes_between_members_as_percent_of_their_mean_size": null}, "PBEsol against r²SCAN+rVV10": {"on_each_member's_sign": {"agree": 2, "disagree": 0}, "on_each_pair's_order": {"agree": 0, "disagree": 0, "too_close_to_tell": 1}, "mean_difference": -0.048, "mean_absolute_difference_as_percent_of_the_mean_size": 51.1, "mean_absolute_difference_in_changes_between_members_as_percent_of_their_mean_size": null}, "LDA against r²SCAN+rVV10": {"on_each_member's_sign": {"agree": 2, "disagree": 0}, "on_each_pair's_order": {"agree": 0, "disagree": 0, "too_close_to_tell": 1}, "mean_difference": -0.328, "mean_absolute_difference_as_percent_of_the_mean_size": 349.5, "mean_absolute_difference_in_changes_between_members_as_percent_of_their_mean_size": null}, "one-shot HSE06 against r²SCAN+rVV10": {"on_each_member's_sign": {"agree": 1, "disagree": 0, "too_close_to_tell": 1}, "on_each_pair's_order": {"agree": 0, "disagree": 0, "too_close_to_tell": 1}, "mean_difference": 0.0735, "mean_absolute_difference_as_percent_of_the_mean_size": 78.2, "mean_absolute_difference_in_changes_between_members_as_percent_of_their_mean_size": null}, "HSE06 against r²SCAN+rVV10": {"on_each_member's_sign": {"agree": 2, "disagree": 0}, "on_each_pair's_order": {"agree": 0, "disagree": 0, "too_close_to_tell": 1}, "mean_difference": 0.069, "mean_absolute_difference_as_percent_of_the_mean_size": 73.4, "mean_absolute_difference_in_changes_between_members_as_percent_of_their_mean_size": null}}}, {"quantity": "the film's energy over the compound's usual crystal, against free H2O at 0 K, in meV per cation", "methods_and_checks": ["Single points, in VASP unless another code is named, on r²SCAN+rVV10 structures that the learned potential PET-MAD searched, at 0 K with static nuclei. One-shot HSE06 is HSE06's energy and levels on r²SCAN+rVV10's orbitals, without self-consistency. r²SCAN+rVV10's adsorption energies of water, with no vibrations, against 10 heats measured on oxides' powders: 39% off on average (our mark is 25%), and 10 are too large in size; the changes between them are 59% off (mark 50%), and 26 of 33 go the right way. This missed our marks. r²SCAN+rVV10's adsorption energies of water and ammonia, with no vibrations, against 6 from thermal desorption off single faces of TiO2 and MgO: 24% off on average (our mark is 25%), and 5 are too large in size; the changes between them are 40% off (mark 50%), and 6 of 6 go the right way. This met our marks. r²SCAN+rVV10's surface energies with water, against 7 measured on powders: 62% off on average (our mark is 25%), and 0 are too large in size; the changes between them are 92% off (mark 50%), and 13 of 17 go the right way. This missed our marks. A search with twice the effort, from another seed, found a lower form, by over 0.02 J/m², in 3 of 34 films with an ending or moved ions that keep their phase. The largest gain was 0.09 J/m², or 8% of their mean surface energy. The records give the forms so found, but a film with no such start may have missed as much."], "members": [{"member": "HfO2", "note": "A film that we count as having left this phase is 0.05 J/m² lower in r²SCAN+rVV10. It lies on another cut of the crystal than the one that breaks the fewest bonds, on which it ended higher or left its phase. Like films may lie on either cut, and a difference between them can be mainly due to that. Though it passes our marks, it may lie between the polar and antipolar phases, so its energy and stress aren't counted as its faces' own. The bare film that its change counts from lies on another cut of the crystal, so that change includes rearranging the film from one cut to the other. The bare film that its change counts from is only metastable, 0.49 J/m² over one that has left the phase, in r²SCAN+rVV10. It's so thin that its middle lacks one of the crystal's sorts of anion, so our marks don't show whether it keeps the crystal's polarisation, and no shift is given.", "r²SCAN+rVV10": -77.0, "r²SCAN": -88.8, "PBEsol": -117.9, "LDA": -400.1, "one-shot HSE06": 29.5, "HSE06": 25.5}, {"member": "ZrO2", "note": "A film that we count as having left this phase is 0.11 J/m² lower in r²SCAN+rVV10. Any faces with which it leaves its phase are passed over, so its faces needn't be those that it has at other thicknesses. The bare film that its change counts from is only metastable, 0.40 J/m² over one that has left the phase, in r²SCAN+rVV10. It's so thin that its middle lacks one of the crystal's sorts of anion, so our marks don't show whether it keeps the crystal's polarisation, and no shift is given.", "r²SCAN+rVV10": -44.0, "r²SCAN": -55.2, "PBEsol": -64.2, "LDA": -307.4, "one-shot HSE06": 45.8, "HSE06": 42.5}, {"member": "Hf0.5Zr0.5O2", "note": "A film that we count as having left this phase is 0.11 J/m² lower in r²SCAN+rVV10. Any faces with which it leaves its phase are passed over, so its faces needn't be those that it has at other thicknesses. The bare film that its change counts from is only metastable, 0.45 J/m² over one that has left the phase, in r²SCAN+rVV10. It's so thin that its middle lacks one of the crystal's sorts of anion, so our marks don't show whether it keeps the crystal's polarisation, and no shift is given.", "r²SCAN+rVV10": -39.5, "r²SCAN": -52.6, "PBEsol": -64.8, "LDA": -312.9, "one-shot HSE06": 48.4, "HSE06": 44.7}], "agreement": {"margin": 3.0, "all methods": {"on_each_member's_sign": {"agree": 0, "disagree": 3}, "on_each_pair's_order": {"agree": 2, "disagree": 1}}, "r²SCAN against r²SCAN+rVV10": {"on_each_member's_sign": {"agree": 3, "disagree": 0}, "on_each_pair's_order": {"agree": 2, "disagree": 0, "too_close_to_tell": 1}, "mean_difference": -12.0, "mean_absolute_difference_as_percent_of_the_mean_size": 22.5, "mean_absolute_difference_in_changes_between_members_as_percent_of_their_mean_size": 5.1}, "PBEsol against r²SCAN+rVV10": {"on_each_member's_sign": {"agree": 3, "disagree": 0}, "on_each_pair's_order": {"agree": 2, "disagree": 0, "too_close_to_tell": 1}, "mean_difference": -28.8, "mean_absolute_difference_as_percent_of_the_mean_size": 53.8, "mean_absolute_difference_in_changes_between_members_as_percent_of_their_mean_size": 55.2}, "LDA against r²SCAN+rVV10": {"on_each_member's_sign": {"agree": 3, "disagree": 0}, "on_each_pair's_order": {"agree": 2, "disagree": 1}, "mean_difference": -287.0, "mean_absolute_difference_as_percent_of_the_mean_size": 535.8, "mean_absolute_difference_in_changes_between_members_as_percent_of_their_mean_size": 159.2}, "one-shot HSE06 against r²SCAN+rVV10": {"on_each_member's_sign": {"agree": 0, "disagree": 3}, "on_each_pair's_order": {"agree": 2, "disagree": 0, "too_close_to_tell": 1}, "mean_difference": 94.7, "mean_absolute_difference_as_percent_of_the_mean_size": 177.1, "mean_absolute_difference_in_changes_between_members_as_percent_of_their_mean_size": 49.6}, "HSE06 against r²SCAN+rVV10": {"on_each_member's_sign": {"agree": 0, "disagree": 3}, "on_each_pair's_order": {"agree": 2, "disagree": 0, "too_close_to_tell": 1}, "mean_difference": 91.1, "mean_absolute_difference_as_percent_of_the_mean_size": 170.2, "mean_absolute_difference_in_changes_between_members_as_percent_of_their_mean_size": 48.8}}}, {"quantity": "the film's gap, in eV", "methods_and_checks": ["Single points, in VASP unless another code is named, on r²SCAN+rVV10 structures that the learned potential PET-MAD searched, at 0 K with static nuclei. One-shot HSE06 is HSE06's energy and levels on r²SCAN+rVV10's orbitals, without self-consistency. The crystals' ionisation energies in HSE06, one-shot or self-consistent, against 9 from photoemission on oxides and GaN: 7% off on average (our mark is 10%), and 3 are too large in size; the changes between them are 71% off (mark 50%), and 24 of 27 go the right way. This missed our marks. A search with twice the effort, from another seed, found a lower form, by over 0.02 J/m², in 3 of 34 films with an ending or moved ions that keep their phase. The largest gain was 0.09 J/m², or 8% of their mean surface energy. The records give the forms so found, but a film with no such start may have missed as much. With hydrogen on the faces, the levels depend on which of several nearly tied arrangements is lowest. In 33 of our first 94 watered films with several forms, those within 0.1 eV of each other differed by over 0.5 eV in the vacuum's step, and by up to 1.9 eV, or 30% of an ionisation energy. One-shot gaps are wider than self-consistent ones by 10% in TiO2, 32% in CeO2, and within 5% of them in our other compounds that had both."], "members": [{"member": "HfO2", "note": "A film that we count as having left this phase is 0.05 J/m² lower in r²SCAN+rVV10. It lies on another cut of the crystal than the one that breaks the fewest bonds, on which it ended higher or left its phase. Like films may lie on either cut, and a difference between them can be mainly due to that. Though it passes our marks, it may lie between the polar and antipolar phases, so its energy and stress aren't counted as its faces' own. The bare film that its change counts from lies on another cut of the crystal, so that change includes rearranging the film from one cut to the other. The bare film that its change counts from is only metastable, 0.49 J/m² over one that has left the phase, in r²SCAN+rVV10. It's so thin that its middle lacks one of the crystal's sorts of anion, so our marks don't show whether it keeps the crystal's polarisation, and no shift is given.", "r²SCAN+rVV10": 4.78, "one-shot HSE06": 5.53, "HSE06": 5.47}, {"member": "ZrO2", "note": "A film that we count as having left this phase is 0.11 J/m² lower in r²SCAN+rVV10. Any faces with which it leaves its phase are passed over, so its faces needn't be those that it has at other thicknesses. The bare film that its change counts from is only metastable, 0.40 J/m² over one that has left the phase, in r²SCAN+rVV10. It's so thin that its middle lacks one of the crystal's sorts of anion, so our marks don't show whether it keeps the crystal's polarisation, and no shift is given.", "r²SCAN+rVV10": 5.1, "one-shot HSE06": 6.44, "HSE06": 6.32}, {"member": "Hf0.5Zr0.5O2", "note": "A film that we count as having left this phase is 0.11 J/m² lower in r²SCAN+rVV10. Any faces with which it leaves its phase are passed over, so its faces needn't be those that it has at other thicknesses. The bare film that its change counts from is only metastable, 0.45 J/m² over one that has left the phase, in r²SCAN+rVV10. It's so thin that its middle lacks one of the crystal's sorts of anion, so our marks don't show whether it keeps the crystal's polarisation, and no shift is given.", "r²SCAN+rVV10": 5.09, "one-shot HSE06": 6.45, "HSE06": 6.32}], "agreement": {"margin": 0.05, "all methods": {"on_each_member's_sign": {"agree": 3, "disagree": 0}, "on_each_pair's_order": {"agree": 2, "disagree": 0, "too_close_to_tell": 1}}, "one-shot HSE06 against r²SCAN+rVV10": {"on_each_member's_sign": {"agree": 3, "disagree": 0}, "on_each_pair's_order": {"agree": 2, "disagree": 0, "too_close_to_tell": 1}, "mean_difference": 1.15, "mean_absolute_difference_as_percent_of_the_mean_size": 23.0, "mean_absolute_difference_in_changes_between_members_as_percent_of_their_mean_size": 190.6}, "HSE06 against r²SCAN+rVV10": {"on_each_member's_sign": {"agree": 3, "disagree": 0}, "on_each_pair's_order": {"agree": 2, "disagree": 0, "too_close_to_tell": 1}, "mean_difference": 1.05, "mean_absolute_difference_as_percent_of_the_mean_size": 21.0, "mean_absolute_difference_in_changes_between_members_as_percent_of_their_mean_size": 168.8}}}, {"quantity": "the crystal's ionisation energy through the film's faces, as their mean, in eV", "methods_and_checks": ["Single points, in VASP unless another code is named, on r²SCAN+rVV10 structures that the learned potential PET-MAD searched, at 0 K with static nuclei. One-shot HSE06 is HSE06's energy and levels on r²SCAN+rVV10's orbitals, without self-consistency. The crystals' ionisation energies in HSE06, one-shot or self-consistent, against 9 from photoemission on oxides and GaN: 7% off on average (our mark is 10%), and 3 are too large in size; the changes between them are 71% off (mark 50%), and 24 of 27 go the right way. This missed our marks. A search with twice the effort, from another seed, found a lower form, by over 0.02 J/m², in 3 of 34 films with an ending or moved ions that keep their phase. The largest gain was 0.09 J/m², or 8% of their mean surface energy. The records give the forms so found, but a film with no such start may have missed as much. With hydrogen on the faces, the levels depend on which of several nearly tied arrangements is lowest. In 33 of our first 94 watered films with several forms, those within 0.1 eV of each other differed by over 0.5 eV in the vacuum's step, and by up to 1.9 eV, or 30% of an ionisation energy. One-shot gaps are wider than self-consistent ones by 10% in TiO2, 32% in CeO2, and within 5% of them in our other compounds that had both."], "members": [{"member": "HfO2", "note": "A film that we count as having left this phase is 0.05 J/m² lower in r²SCAN+rVV10. It lies on another cut of the crystal than the one that breaks the fewest bonds, on which it ended higher or left its phase. Like films may lie on either cut, and a difference between them can be mainly due to that. Though it passes our marks, it may lie between the polar and antipolar phases, so its energy and stress aren't counted as its faces' own. The bare film that its change counts from lies on another cut of the crystal, so that change includes rearranging the film from one cut to the other. The bare film that its change counts from is only metastable, 0.49 J/m² over one that has left the phase, in r²SCAN+rVV10. It's so thin that its middle lacks one of the crystal's sorts of anion, so our marks don't show whether it keeps the crystal's polarisation, and no shift is given."}, {"member": "ZrO2", "note": "A film that we count as having left this phase is 0.11 J/m² lower in r²SCAN+rVV10. Any faces with which it leaves its phase are passed over, so its faces needn't be those that it has at other thicknesses. The bare film that its change counts from is only metastable, 0.40 J/m² over one that has left the phase, in r²SCAN+rVV10. It's so thin that its middle lacks one of the crystal's sorts of anion, so our marks don't show whether it keeps the crystal's polarisation, and no shift is given.", "r²SCAN+rVV10": 7.01, "one-shot HSE06": 7.76, "HSE06": 7.81}, {"member": "Hf0.5Zr0.5O2", "note": "A film that we count as having left this phase is 0.11 J/m² lower in r²SCAN+rVV10. Any faces with which it leaves its phase are passed over, so its faces needn't be those that it has at other thicknesses. The bare film that its change counts from is only metastable, 0.45 J/m² over one that has left the phase, in r²SCAN+rVV10. It's so thin that its middle lacks one of the crystal's sorts of anion, so our marks don't show whether it keeps the crystal's polarisation, and no shift is given.", "r²SCAN+rVV10": 7.01, "one-shot HSE06": 7.76, "HSE06": 7.79}], "agreement": {"margin": 0.05, "all methods": {"on_each_member's_sign": {"agree": 2, "disagree": 0}, "on_each_pair's_order": {"agree": 0, "disagree": 0, "too_close_to_tell": 1}}, "one-shot HSE06 against r²SCAN+rVV10": {"on_each_member's_sign": {"agree": 2, "disagree": 0}, "on_each_pair's_order": {"agree": 0, "disagree": 0, "too_close_to_tell": 1}, "mean_difference": 0.75, "mean_absolute_difference_as_percent_of_the_mean_size": 10.7, "mean_absolute_difference_in_changes_between_members_as_percent_of_their_mean_size": null}, "HSE06 against r²SCAN+rVV10": {"on_each_member's_sign": {"agree": 2, "disagree": 0}, "on_each_pair's_order": {"agree": 0, "disagree": 0, "too_close_to_tell": 1}, "mean_difference": 0.79, "mean_absolute_difference_as_percent_of_the_mean_size": 11.3, "mean_absolute_difference_in_changes_between_members_as_percent_of_their_mean_size": null}}}, {"quantity": "the energy of the change from the bare film, against free H2O at 0 K, in eV for each (H2O taken up)", "methods_and_checks": ["Single points, in VASP unless another code is named, on r²SCAN+rVV10 structures that the learned potential PET-MAD searched, at 0 K with static nuclei. One-shot HSE06 is HSE06's energy and levels on r²SCAN+rVV10's orbitals, without self-consistency. r²SCAN+rVV10's adsorption energies of water, with no vibrations, against 10 heats measured on oxides' powders: 39% off on average (our mark is 25%), and 10 are too large in size; the changes between them are 59% off (mark 50%), and 26 of 33 go the right way. This missed our marks. r²SCAN+rVV10's adsorption energies of water and ammonia, with no vibrations, against 6 from thermal desorption off single faces of TiO2 and MgO: 24% off on average (our mark is 25%), and 5 are too large in size; the changes between them are 40% off (mark 50%), and 6 of 6 go the right way. This met our marks. r²SCAN+rVV10's surface energies with water, against 7 measured on powders: 62% off on average (our mark is 25%), and 0 are too large in size; the changes between them are 92% off (mark 50%), and 13 of 17 go the right way. This missed our marks. A search with twice the effort, from another seed, found a lower form, by over 0.02 J/m², in 3 of 34 films with an ending or moved ions that keep their phase. The largest gain was 0.09 J/m², or 8% of their mean surface energy. The records give the forms so found, but a film with no such start may have missed as much."], "members": [{"member": "HfO2", "note": "A film that we count as having left this phase is 0.05 J/m² lower in r²SCAN+rVV10. It lies on another cut of the crystal than the one that breaks the fewest bonds, on which it ended higher or left its phase. Like films may lie on either cut, and a difference between them can be mainly due to that. Though it passes our marks, it may lie between the polar and antipolar phases, so its energy and stress aren't counted as its faces' own. The bare film that its change counts from lies on another cut of the crystal, so that change includes rearranging the film from one cut to the other. The bare film that its change counts from is only metastable, 0.49 J/m² over one that has left the phase, in r²SCAN+rVV10. It's so thin that its middle lacks one of the crystal's sorts of anion, so our marks don't show whether it keeps the crystal's polarisation, and no shift is given.", "r²SCAN+rVV10": -1.922, "r²SCAN": -1.757, "PBEsol": -1.651, "LDA": -2.098, "one-shot HSE06": -1.52, "HSE06": -1.52}, {"member": "ZrO2", "note": "A film that we count as having left this phase is 0.11 J/m² lower in r²SCAN+rVV10. Any faces with which it leaves its phase are passed over, so its faces needn't be those that it has at other thicknesses. The bare film that its change counts from is only metastable, 0.40 J/m² over one that has left the phase, in r²SCAN+rVV10. It's so thin that its middle lacks one of the crystal's sorts of anion, so our marks don't show whether it keeps the crystal's polarisation, and no shift is given.", "r²SCAN+rVV10": -1.714, "r²SCAN": -1.557, "PBEsol": -1.438, "LDA": -1.853, "one-shot HSE06": -1.359, "HSE06": -1.36}, {"member": "Hf0.5Zr0.5O2", "note": "A film that we count as having left this phase is 0.11 J/m² lower in r²SCAN+rVV10. Any faces with which it leaves its phase are passed over, so its faces needn't be those that it has at other thicknesses. The bare film that its change counts from is only metastable, 0.45 J/m² over one that has left the phase, in r²SCAN+rVV10. It's so thin that its middle lacks one of the crystal's sorts of anion, so our marks don't show whether it keeps the crystal's polarisation, and no shift is given.", "r²SCAN+rVV10": -1.788, "r²SCAN": -1.629, "PBEsol": -1.512, "LDA": -1.929, "one-shot HSE06": -1.422, "HSE06": -1.422}], "agreement": {"margin": 0.03, "all methods": {"on_each_member's_sign": {"agree": 3, "disagree": 0}, "on_each_pair's_order": {"agree": 3, "disagree": 0}}, "r²SCAN against r²SCAN+rVV10": {"on_each_member's_sign": {"agree": 3, "disagree": 0}, "on_each_pair's_order": {"agree": 3, "disagree": 0}, "mean_difference": 0.16, "mean_absolute_difference_as_percent_of_the_mean_size": 8.9, "mean_absolute_difference_in_changes_between_members_as_percent_of_their_mean_size": 3.8}, "PBEsol against r²SCAN+rVV10": {"on_each_member's_sign": {"agree": 3, "disagree": 0}, "on_each_pair's_order": {"agree": 3, "disagree": 0}, "mean_difference": 0.274, "mean_absolute_difference_as_percent_of_the_mean_size": 15.2, "mean_absolute_difference_in_changes_between_members_as_percent_of_their_mean_size": 2.4}, "LDA against r²SCAN+rVV10": {"on_each_member's_sign": {"agree": 3, "disagree": 0}, "on_each_pair's_order": {"agree": 3, "disagree": 0}, "mean_difference": -0.152, "mean_absolute_difference_as_percent_of_the_mean_size": 8.4, "mean_absolute_difference_in_changes_between_members_as_percent_of_their_mean_size": 17.8}, "one-shot HSE06 against r²SCAN+rVV10": {"on_each_member's_sign": {"agree": 3, "disagree": 0}, "on_each_pair's_order": {"agree": 3, "disagree": 0}, "mean_difference": 0.374, "mean_absolute_difference_as_percent_of_the_mean_size": 20.7, "mean_absolute_difference_in_changes_between_members_as_percent_of_their_mean_size": 22.6}, "HSE06 against r²SCAN+rVV10": {"on_each_member's_sign": {"agree": 3, "disagree": 0}, "on_each_pair's_order": {"agree": 3, "disagree": 0}, "mean_difference": 0.374, "mean_absolute_difference_as_percent_of_the_mean_size": 20.7, "mean_absolute_difference_in_changes_between_members_as_percent_of_their_mean_size": 23.1}}}, {"quantity": "the mean surface stress, in N/m", "methods_and_checks": ["Single points, in VASP unless another code is named, on r²SCAN+rVV10 structures that the learned potential PET-MAD searched, at 0 K with static nuclei. One-shot HSE06 is HSE06's energy and levels on r²SCAN+rVV10's orbitals, without self-consistency. It hasn't been checked against measurements. A search with twice the effort, from another seed, found a lower form, by over 0.02 J/m², in 3 of 34 films with an ending or moved ions that keep their phase. The largest gain was 0.09 J/m², or 8% of their mean surface energy. The records give the forms so found, but a film with no such start may have missed as much."], "members": [{"member": "HfO2", "note": "A film that we count as having left this phase is 0.05 J/m² lower in r²SCAN+rVV10. It lies on another cut of the crystal than the one that breaks the fewest bonds, on which it ended higher or left its phase. Like films may lie on either cut, and a difference between them can be mainly due to that. Though it passes our marks, it may lie between the polar and antipolar phases, so its energy and stress aren't counted as its faces' own. The bare film that its change counts from lies on another cut of the crystal, so that change includes rearranging the film from one cut to the other. The bare film that its change counts from is only metastable, 0.49 J/m² over one that has left the phase, in r²SCAN+rVV10. It's so thin that its middle lacks one of the crystal's sorts of anion, so our marks don't show whether it keeps the crystal's polarisation, and no shift is given."}, {"member": "ZrO2", "note": "A film that we count as having left this phase is 0.11 J/m² lower in r²SCAN+rVV10. Any faces with which it leaves its phase are passed over, so its faces needn't be those that it has at other thicknesses. The bare film that its change counts from is only metastable, 0.40 J/m² over one that has left the phase, in r²SCAN+rVV10. It's so thin that its middle lacks one of the crystal's sorts of anion, so our marks don't show whether it keeps the crystal's polarisation, and no shift is given.", "r²SCAN+rVV10": -1.17}, {"member": "Hf0.5Zr0.5O2", "note": "A film that we count as having left this phase is 0.11 J/m² lower in r²SCAN+rVV10. Any faces with which it leaves its phase are passed over, so its faces needn't be those that it has at other thicknesses. The bare film that its change counts from is only metastable, 0.45 J/m² over one that has left the phase, in r²SCAN+rVV10. It's so thin that its middle lacks one of the crystal's sorts of anion, so our marks don't show whether it keeps the crystal's polarisation, and no shift is given.", "r²SCAN+rVV10": -1.32}]}]}